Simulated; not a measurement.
{"title": "HCl breaking the last Si–Ge back bond of (*Ge)SiH₂(OH), on Ge(111), with one H on each top Ge atom", "sort": "cleavage of the last back bond", "process": "chemical etching, by neutral molecules or atoms in a vacuum, with no ions, light or solvent", "equation": "(*Ge)SiH₂(OH) + HCl(g) → *GeH + SiH₂Cl(OH)(g)", "notation": "A star marks an atom that is bound to the rest of the solid, a dot a dangling bond, and (g) one molecule or atom in the gas.", "surface": "Ge(111), with one H on each top Ge atom. In place of one H, a further Si atom with H, H and OH was bound to the surface.", "molecules": ["HCl, hydrogen chloride"], "series": [{"series": "A molecule breaks one of a surface atom's bonds (the proton's relay: none; the surface: Ge(111), with one H on each top Ge atom; the site: 1; the bond: to *Ge (a back bond); the atom's end groups: H₂(OH); the atom's bonds to the solid: 1; the added atom: Si)", "what_changes": "the etchant", "here": "HCl"}, {"series": "A molecule breaks one of a surface atom's bonds (the etchant: HCl; the proton's relay: none; the surface: Ge(111), with one H on each top Ge atom; the site: 1; the bond: to *Ge (a back bond); the atom's bonds to the solid: 1; the added atom: Si)", "what_changes": "the atom's end groups", "here": "H₂(OH)"}], "method": {"slab": "The slab was cut from the bulk crystal, with 3 bilayers and an H-capped back. The lowest bilayer and its H are held. For this record DFT relaxed all but the 27 held atoms of the slab's 76 (Ge₅₄SiH₂₀O), in a periodic cell of 12.00 by 12.00 Å at 120° (1.25 nm²) that is 27.5 Å high. The cell's sides and the held atoms' places were set beforehand, with our DFT code, another plane-wave PAW code.", "dft": "Plane-wave PAW DFT in VASP 6.6.1, with a cutoff of 500 eV, a 2×2 mesh of k-points shifted from Γ by 0.5 and 0.5 of a step, Gaussian smearing of 0.01 eV and a dipole correction. Each gas is one molecule in a box, at the same cutoff. The PAW datasets are VASP's Cl_h, Ge_GW, Ge_d, H_GW, O_GW_new and Si, whose projectors are applied in real space on slabs. Of an element's two, the one with the d shell as valence is for its atoms in the bonds that the search named, those that leave, those bound to N, O or F before the step, and a gas's. Structures were converged on r²SCAN+rVV10's own forces, to 0.045 eV/Å unless a doubt says otherwise, by our optimiser, in which a learned potential only chooses the next point. Each energy is then a single point from a fresh start, with its total moment held at a whole number. Where a closed shell on a slab had orbitals that polarise easily, or a narrow gap, a start with opposed moments was tried too, and a triplet if that won, if the gap was narrow or, in r²SCAN+rVV10, if one atom had filled and empty levels close together. A molecule with a small gap was tried at other total moments. Other methods began from r²SCAN+rVV10's moments, and on a slab kept an open shell's total. The lowest state is given, and that search can miss a lower one. The values in HSE06-D3(BJ), rev-vdW-DF2 and RPBE are such single points on r²SCAN+rVV10's structures, and not those methods' own minima or saddles. RPBE has no dispersion term, so can put a state that dispersion binds, as it does a large adsorbed molecule, far too high. Short launches in RPBE start each run, seed its spins, and print the charges of r²SCAN+rVV10's orbitals, which they then hold still. Their energies and forces, of which VASP can warn, aren't used. HSE06's exact exchange is on VASP's coarser grid (PRECFOCK = Fast), which by an estimate puts about 1% of such cases off by 0.02 to 0.05 eV, or over 10% of a small value.", "search": "Paths were searched with the potential PET-MAD (PET-MAD-S 1.6, learned from r²SCAN without spin), with D3(BJ) added. From 1 choice of reacting atoms it relaxed 112 poses with the bonds half made, tried to climb from 16 of them to saddles, and drove the bonds from 10 other starts, and found 26 paths, repeats included. 2 of the lowest paths were then tried in DFT. The record gives one that runs downhill from the gas if there is one, and otherwise the lowest, preferring those without side reactions. Each saddle has a negative curvature in DFT, and was followed down on both sides. A lower path, or another reaction altogether, may exist. Any barrier between the gas and the path's start wasn't searched for in DFT. Beside those counts, a second search from 40 new starts, with another learned potential, offered DFT one further path. The path that is given came from it. The lowest product was also sought by a second search, from new starts.", "clusters": "A value “on a cluster” is the slab's in HSE06-D3(BJ), plus the named method's less HSE06-D3(BJ)'s on H13ClGe4OSi, which is cut from each structure around the reacting atoms, with H on its 9 cut bonds. A gas is its own cluster. Those runs are PySCF's, all-electron and scalar-relativistic (X2C), with density fitting and no counterpoise correction. The functionals are in x2c-TZVPPall with added diffuse functions, and the VV10 and rVV10 terms are evaluated on densities that were converged without them. CCSD(T) is on restricted Hartree–Fock orbitals in x2c-TZVPPall, with a frozen core, and without the empty natural orbitals that MP2 and HSE06 hardly fill. MP2 adds those orbitals and the step to x2c-QZVPPall with diffuse functions, without extrapolating. Whatever the cluster leaves out, such as most of a molecule's binding by dispersion, stays the hybrid's. As a test of the cut, the change from r²SCAN+rVV10 to HSE06-D3(BJ) in the barrier differs by 0.01 eV between cluster and slab, or 1% of that value. In six steps of deposition, ωB97M-V's values on a cluster lay a mean 0.07 eV (6%) from its values on the whole slab in our DFT code, mostly binding more, and 0.19 eV (25%) for one adsorption.", "zero_point_terms": "They are harmonic, from the vibrations of 11 atoms at and around the reacting bonds, with all the others held. DFT's are from central differences of 0.03 Å, which soften the turning of an X–H, so that a free H₂'s or HF's reads up to about 200i cm⁻¹. "}, "known_errors": ["Where 17 saddles from the same search were set against experiments, mostly for small molecules on silicon and metals, r²SCAN+rVV10's energy from the gas was off by 0.38 eV on average (70% of their mean size), and too low in 16. Against seven measured activation energies of eliminations from silanes, halodisilanes and germanes in the gas, r²SCAN+rVV10 with zero-point terms was off by 0.18 eV on average (8%), and missed our mark on the changes between like reactions (0.28 eV off, or about 100% of their mean size). On those molecules ωB97M-V (7%) and CCSD(T) (5%) met our marks. The highest step of one atom's removal didn't predict the measured activation energies of eight whole etches of Si and SiO₂, and missed our mark. Three of those, all by halogens or their atoms, had a stage for which no path to a stable product was found, and the other five were off by 0.8 eV on average (about 80%). These checks, and any counts of repeated searches, are from calculations in our DFT code, another code. The quickest 26 of 28 steps that were searched afresh in both codes had the same sort of outcome, though in one a search found only a part of the path. Their r²SCAN+rVV10 barriers and other energies differed by a mean 0.018 eV (under 2%), and by at most 0.05 eV but for two reaction energies (0.13 and 0.28 eV), whose searches probably found different products. The other 2 weren't compared.", "In a random 44 steps with a whole barrier, a harder search from another seed moved that by a mean 0.04 eV (3%), and lowered no highest saddle by over 0.05 eV, but in two it found only a barrier 0.3 or 0.5 eV (5 or 48%) higher. Of eight with a partial or stray path, it lowered one by 1.05 eV (75% of those barriers' mean). Of 11 with no barrier, it gave a saddle in one. ", "Energies are electronic ones, extrapolated to no smearing, with no zero-point, thermal or entropy terms and no spin–orbit coupling. They hold for this slab and coverage, and the slab's size wasn't varied for this case."], "reacting_bonds": {"mechanism_searched": "The reacting Si atom gains Cl, and the Ge atom from which it parts gains H.", "site_and_mechanism": "directly", "bonds_to_form": ["Si72–Cl77", "Ge46–H78"], "bonds_to_break": ["Cl77–H78", "Si72–Ge46"]}, "outcome": "One saddle was found on the path.", "values": [{"quantity": "barrier", "definition": "The energy of the saddle less that of the adsorbed complex. The path itself starts 0.16 eV above the latter, and no barrier between those two was calculated.", "eV": {"r²SCAN+rVV10": 1.28, "CCSD(T) on a cluster": 1.62, "HSE06-D3(BJ)": 1.4, "rev-vdW-DF2": 1.22, "RPBE": 1.49, "ωB97M-V on a cluster": 1.53}, "agreement": "The slab's 3 methods with dispersion span 0.18 eV, or 14% of r²SCAN+rVV10's value.", "zero_point_term_to_add_eV": {"r²SCAN+rVV10": -0.06}}, {"quantity": "saddle's energy from the gas", "definition": "The energy of the saddle less that of the reactants apart. It's negative where the saddle lies below the gas's level.", "eV": {"r²SCAN+rVV10": 0.97, "CCSD(T) on a cluster": 1.33, "HSE06-D3(BJ)": 1.06, "rev-vdW-DF2": 0.91, "RPBE": 1.46, "ωB97M-V on a cluster": 1.23}, "agreement": "The slab's 3 methods with dispersion agree on the sign, and span 0.15 eV, or 15% of r²SCAN+rVV10's value. RPBE, without dispersion, has the same sign as r²SCAN+rVV10.", "zero_point_term_to_add_eV": {"r²SCAN+rVV10": -0.01}}, {"quantity": "reverse barrier", "definition": "The energy of the saddle less that of the path's end.", "eV": {"r²SCAN+rVV10": 1.84, "CCSD(T) on a cluster": 2.17, "HSE06-D3(BJ)": 1.84, "rev-vdW-DF2": 1.69, "RPBE": 2.14, "ωB97M-V on a cluster": 2.13}, "agreement": "The slab's 3 methods with dispersion span 0.15 eV, or 8% of r²SCAN+rVV10's value.", "zero_point_term_to_add_eV": {"r²SCAN+rVV10": -0.06}}, {"quantity": "adsorption energy", "definition": "The energy of the adsorbed complex less that of the reactants apart. It's negative where the gas binds, before it reacts. Only places near the reacting sites were searched.", "eV": {"r²SCAN+rVV10": -0.31, "CCSD(T) on a cluster": -0.28, "HSE06-D3(BJ)": -0.34, "rev-vdW-DF2": -0.3, "RPBE": -0.03, "ωB97M-V on a cluster": -0.29}, "agreement": "The slab's 3 methods with dispersion agree on the sign, and span 0.04 eV, or 13% of r²SCAN+rVV10's value.", "zero_point_term_to_add_eV": {"r²SCAN+rVV10": 0.06}}, {"quantity": "reaction energy", "definition": "The energy of the products apart less that of the reactants apart. It's negative where the step releases energy. The surface after was relaxed from this path's end, and may not be in its lowest form.", "eV": {"r²SCAN+rVV10": -0.66, "CCSD(T) on a cluster": -0.57, "HSE06-D3(BJ)": -0.48, "rev-vdW-DF2": -0.56, "RPBE": -0.84, "ωB97M-V on a cluster": -0.62}, "agreement": "The slab's 3 methods with dispersion agree on the sign, and span 0.18 eV, or 27% of r²SCAN+rVV10's value. RPBE, without dispersion, has the same sign as r²SCAN+rVV10.", "zero_point_term_to_add_eV": {"r²SCAN+rVV10": 0.05}}, {"quantity": "reaction energy before anything leaves", "definition": "The energy of the path's end less that of the reactants apart.", "eV": {"r²SCAN+rVV10": -0.87, "CCSD(T) on a cluster": -0.83, "HSE06-D3(BJ)": -0.78, "rev-vdW-DF2": -0.78, "RPBE": -0.68, "ωB97M-V on a cluster": -0.89}, "agreement": "The slab's 3 methods with dispersion agree on the sign, and span 0.09 eV, or 10% of r²SCAN+rVV10's value. RPBE, without dispersion, has the same sign as r²SCAN+rVV10.", "zero_point_term_to_add_eV": {"r²SCAN+rVV10": 0.05}}, {"quantity": "desorption energy of what leaves", "definition": "The energy of the products apart less that of the path's end. It includes the surface's relaxation afterwards, and no barrier to it was searched for.", "eV": {"r²SCAN+rVV10": 0.21, "CCSD(T) on a cluster": 0.26, "HSE06-D3(BJ)": 0.3, "rev-vdW-DF2": 0.22, "RPBE": -0.15, "ωB97M-V on a cluster": 0.27}, "agreement": "The slab's 3 methods with dispersion agree on the sign, and span 0.09 eV, or 43% of r²SCAN+rVV10's value. RPBE, without dispersion, has the opposite sign to r²SCAN+rVV10.", "zero_point_term_to_add_eV": {"r²SCAN+rVV10": 0.0}}], "rate_constants": {"about": "log₁₀ of rates in s⁻¹ over one saddle at one site, by harmonic transition-state theory. Each takes its method's energies, and r²SCAN+rVV10's quantum vibrations of the atoms that the zero-point terms cover, with those under 50 cm⁻¹ raised to that. The spread is that of the methods with dispersion. It isn't the whole error, since tunnelling, other paths, anharmonic motion and the other atoms' entropy are left out. None is given where a barrier is too low for the theory, or from a molecule that the method binds by under 3kT. They haven't been checked against measurements, and aren't rates of growth or etching.", "tables": [{"of": "From the gas over the saddle. It's for a free site and an ideal gas at 1 Torr, and holds while adsorbed molecules mostly desorb again. None is given where they would mostly fill the site.", "rates": [{"celsius": 25, "log10_per_second": {"r²SCAN+rVV10": -14.0, "CCSD(T) on a cluster": -20.0, "HSE06-D3(BJ)": -15.5, "rev-vdW-DF2": -12.9, "RPBE": -22.1, "ωB97M-V on a cluster": -18.3}, "spread_in_decades": 7.1}, {"celsius": 250, "log10_per_second": {"r²SCAN+rVV10": -7.0, "CCSD(T) on a cluster": -10.4, "HSE06-D3(BJ)": -7.8, "rev-vdW-DF2": -6.4, "RPBE": -11.6, "ωB97M-V on a cluster": -9.5}, "spread_in_decades": 4.0}, {"celsius": 600, "log10_per_second": {"r²SCAN+rVV10": -3.1, "CCSD(T) on a cluster": -5.2, "HSE06-D3(BJ)": -3.6, "rev-vdW-DF2": -2.8, "RPBE": -5.9, "ωB97M-V on a cluster": -4.6}, "spread_in_decades": 2.4}]}, {"of": "From the adsorbed complex over the saddle. The molecule can desorb instead, so this doesn't rank gases by how readily they react.", "rates": [{"celsius": 25, "log10_per_second": {"r²SCAN+rVV10": -8.6, "CCSD(T) on a cluster": -14.3, "HSE06-D3(BJ)": -10.6, "rev-vdW-DF2": -7.5, "RPBE": null, "ωB97M-V on a cluster": -12.8}, "spread_in_decades": 6.8}, {"celsius": 250, "log10_per_second": {"r²SCAN+rVV10": 0.3, "CCSD(T) on a cluster": -3.0, "HSE06-D3(BJ)": -0.9, "rev-vdW-DF2": 0.9, "RPBE": null, "ωB97M-V on a cluster": -2.1}, "spread_in_decades": 3.9}, {"celsius": 600, "log10_per_second": {"r²SCAN+rVV10": 5.0, "CCSD(T) on a cluster": null, "HSE06-D3(BJ)": 4.3, "rev-vdW-DF2": 5.4, "RPBE": null, "ωB97M-V on a cluster": 3.6}}]}, {"of": "Backwards from the path's end over the saddle. The molecule can desorb instead, so this doesn't rank gases by how readily they react.", "rates": [{"celsius": 25, "log10_per_second": {"r²SCAN+rVV10": -18.6, "CCSD(T) on a cluster": -24.0, "HSE06-D3(BJ)": -18.5, "rev-vdW-DF2": -16.1, "RPBE": null, "ωB97M-V on a cluster": -23.4}, "spread_in_decades": 7.9}, {"celsius": 250, "log10_per_second": {"r²SCAN+rVV10": -5.6, "CCSD(T) on a cluster": -8.7, "HSE06-D3(BJ)": -5.6, "rev-vdW-DF2": -4.2, "RPBE": null, "ωB97M-V on a cluster": -8.3}, "spread_in_decades": 4.5}, {"celsius": 600, "log10_per_second": {"r²SCAN+rVV10": null, "CCSD(T) on a cluster": -0.5, "HSE06-D3(BJ)": 1.3, "rev-vdW-DF2": null, "RPBE": null, "ωB97M-V on a cluster": -0.3}}]}]}, "notes": ["A separate search over sites and conformers found no product of this equation alone that lies more than 0.05 eV below this path's."], "states": {"about": "All of these are r²SCAN+rVV10's, unless a key names another method. An atom's number is its place in the cell, and a bonded neighbour is any atom within about 1.3 times the sum of the covalent radii, which at a saddle can be a mere contact. Energies count from the surface before the step, with any arriving gas far away. An imaginary wavenumber is from DFT's curvature along a direction that the optimiser's model gave, so its size is roughly a lower limit. Stiff vibrations are the harmonic ones above 1300 cm⁻¹, of the atoms around the reacting bonds alone. A slab's gap and edges are those of the whole thin slab at its k-points, surface states and underside included, so they aren't the material's own. Those points omit Γ, so they can overstate even the slab's gap, and serve only to compare states. Where a molecule has no bound empty level, its LUMO is a state of its box. The dipole is the whole cell's, and is positive where its positive end is on top. Bader's charges are left out where their basins were doubtful, and on a slab with covalent bonds between like atoms, where their signs can mislead. Hirshfeld's are on another scale, and are usually several times smaller. ", "in_order": [{"state": "the surface before the step", "is": "a minimum", "lengths_Å": {"Si72–Ge46": 2.38}, "stiff_vibrations_per_cm": [2177, 2225, 3753], "bonded_neighbours_Å": {"Ge46": "Si72 2.38, Ge39 2.44, Ge40 2.44, Ge37 2.45", "Si72": "H73 1.48, H74 1.49, O75 1.65, Ge46 2.38"}, "hirshfeld_charges_e": {"Ge46": -0.01, "Si72": 0.31}, "gap_eV": {"r²SCAN+rVV10": 1.48, "HSE06-D3(BJ)": 1.82}, "band_edges_from_the_vacuum_eV": {"r²SCAN+rVV10": {"highest_filled": -4.84, "lowest_empty": -3.36}, "HSE06-D3(BJ)": {"highest_filled": -5.03, "lowest_empty": -3.21}}, "dipole_e_Å": -0.11}, {"state": "the arriving gas", "is": "a molecule of HCl", "lengths_Å": {"Cl77–H78": 1.28}, "stiff_vibrations_per_cm": [2979], "bonded_neighbours_Å": {"Cl77": "H78 1.28", "H78": "Cl77 1.28"}, "hirshfeld_charges_e": {"Cl77": -0.11, "H78": 0.11}, "homo_lumo_gap_eV": {"r²SCAN+rVV10": 7.79, "HSE06-D3(BJ)": 8.3}}, {"state": "the adsorbed complex", "is": "a minimum off the path, the lowest that was found with the gas whole, which may lie at another site", "energy_eV": -0.31, "lengths_Å": {"Cl77–H78": 1.3, "H78–O75": 1.81, "H78–Si72": 2.92}, "stiff_vibrations_per_cm": [2192, 2235, 2598, 3759], "bonded_neighbours_Å": {"Si72": "H73 1.48, H74 1.49, O75 1.67, Ge46 2.38", "O75": "H76 0.96, Si72 1.67", "Cl77": "H78 1.30", "H78": "Cl77 1.30"}, "hirshfeld_charges_e": {"Si72": 0.31, "O75": -0.25, "Cl77": -0.13, "H78": 0.07}, "gap_eV": {"r²SCAN+rVV10": 1.48, "HSE06-D3(BJ)": 1.81}, "dipole_e_Å": -0.23}, {"state": "the path's start", "is": "a minimum", "energy_eV": -0.15, "lengths_Å": {"Si72–Cl77": 4.21, "Ge46–H78": 4.67, "Cl77–H78": 1.29, "Si72–Ge46": 2.39}}, {"state": "the saddle", "is": "a saddle", "energy_eV": 0.97, "lengths_Å": {"Si72–Cl77": 2.69, "Ge46–H78": 1.81, "Cl77–H78": 1.79, "Si72–Ge46": 2.74}, "angles_deg": {"H78–Cl77–Si72": 39, "Ge46–Si72–Cl77": 81, "Cl77–H78–Ge46": 157, "Si72–Ge46–H78": 38}, "imaginary_wavenumber_per_cm": 577, "stiff_vibrations_per_cm": [1388, 2265, 2314, 3651], "bonded_neighbours_Å": {"Ge46": "H78 1.81, Ge37 2.45, Ge39 2.45, Ge40 2.45, Si72 2.74", "Si72": "H73 1.47, H74 1.47, H78 1.71, O75 1.65, Cl77 2.69, Ge46 2.74", "Cl77": "Si72 2.69", "H78": "Si72 1.71, Ge46 1.81"}, "hirshfeld_charges_e": {"Ge46": 0.06, "Si72": 0.35, "Cl77": -0.22, "H78": -0.03}, "gap_eV": {"r²SCAN+rVV10": 1.49, "HSE06-D3(BJ)": 1.82}, "dipole_e_Å": -0.31}, {"state": "the path's end", "is": "a minimum", "energy_eV": -0.87, "lengths_Å": {"Si72–Cl77": 2.06, "Ge46–H78": 1.54, "Cl77–H78": 3.18, "Si72–Ge46": 4.38}, "stiff_vibrations_per_cm": [2088, 2243, 2277, 3823], "bonded_neighbours_Å": {"Ge46": "H78 1.54, Ge40 2.43, Ge39 2.43, Ge37 2.44", "Si72": "H73 1.47, H74 1.48, O75 1.63, Cl77 2.06", "Cl77": "Si72 2.06", "H78": "Ge46 1.54"}, "hirshfeld_charges_e": {"Ge46": 0.05, "Si72": 0.4, "Cl77": -0.1, "H78": -0.06}, "gap_eV": {"r²SCAN+rVV10": 1.49, "HSE06-D3(BJ)": 1.82}, "dipole_e_Å": 0.09}, {"state": "the surface after the step", "is": "a minimum", "lengths_Å": {"Ge46–H78": 1.54}, "stiff_vibrations_per_cm": [2037], "bonded_neighbours_Å": {"Ge46": "H78 1.54, Ge39 2.44, Ge40 2.44, Ge37 2.44", "H78": "Ge46 1.54"}, "hirshfeld_charges_e": {"Ge46": 0.05, "H78": -0.06}, "gap_eV": {"r²SCAN+rVV10": 1.49, "HSE06-D3(BJ)": 1.82}, "band_edges_from_the_vacuum_eV": {"r²SCAN+rVV10": {"highest_filled": -4.69, "lowest_empty": -3.2}, "HSE06-D3(BJ)": {"highest_filled": -4.88, "lowest_empty": -3.06}}, "dipole_e_Å": 0.0}, {"state": "the leaving gas", "is": "a molecule of SiH₃OCl", "lengths_Å": {"Si72–Cl77": 2.05}, "stiff_vibrations_per_cm": [2238, 2284, 3856], "bonded_neighbours_Å": {"Si72": "H73 1.47, H74 1.48, O75 1.63, Cl77 2.05", "Cl77": "Si72 2.05"}, "hirshfeld_charges_e": {"Si72": 0.4, "Cl77": -0.14}, "homo_lumo_gap_eV": {"r²SCAN+rVV10": 7.28, "HSE06-D3(BJ)": 7.76}}]}, "structures": {"about": "Positions in Å of the reacting groups and the atoms that hold them, with the vacuum along +z. The minima and saddles are r²SCAN+rVV10's. The slab is periodic in its plane, so two bonded atoms may be printed a cell apart.", "the path's start": "Ge37 2.03 8.08 14.05; Ge39 4.00 4.63 14.07; Ge40 6.00 8.07 14.07; Ge46 4.02 6.93 14.90; Si72 3.88 6.91 17.28; H73 4.96 6.08 17.86; H74 3.99 8.31 17.77; O75 2.47 6.19 17.74; H76 1.64 6.56 17.41; Cl77 7.36 8.88 18.58; H78 6.76 9.53 17.64", "the saddle": "Ge37 1.99 8.10 14.08; Ge39 4.00 4.58 14.10; Ge40 6.03 8.10 14.11; Ge46 4.00 6.92 14.83; Si72 3.49 6.56 17.49; H73 4.33 5.49 18.04; H74 3.06 7.74 18.25; O75 2.12 5.75 17.04; H76 1.30 6.28 16.97; Cl77 5.80 7.91 17.71; H78 4.64 7.32 16.48", "the path's end": "Ge37 2.01 8.08 14.09; Ge39 4.00 4.62 14.05; Ge40 6.01 8.09 14.05; Ge46 4.02 6.92 14.83; Si72 3.26 7.47 19.11; H73 4.24 6.38 19.00; H74 2.80 7.68 20.50; O75 2.03 7.07 18.12; H76 1.29 7.68 18.00; Cl77 4.15 9.22 18.53; H78 4.09 6.89 16.37"}, "run_times": ["relaxations with the learned potential PET-MAD and D3(BJ) (76 atoms): 62 s on 8 vCPUs (AMD EPYC).", "search for the step's paths with the learned potential PET-MAD and D3(BJ) (78 atoms): 1,361 s on 16 vCPUs (AMD EPYC).", "starts for a second search with the learned potential PET-MAD and D3(BJ) (78 atoms): 290 s on 8 vCPUs (AMD EPYC).", "searches for saddles and their ends with a learned potential, and not DFT (78 atoms): 52 s on one shared H100.", "single points on a second search's paths with the learned potential PET-MAD and D3(BJ) (78 atoms): 36 s on 4 vCPUs (AMD EPYC).", "search for the lowest product with the learned potential PET-MAD and D3(BJ) (78 atoms): 90 s on 16 vCPUs (Intel Xeon).", "first guesses at the step's saddles with the learned potential PET-MAD and D3(BJ) (78 atoms): 174 s on 16 vCPUs (Intel Xeon).", "relaxations with a learned potential, and not DFT (72 atoms): 13 s on one shared H100.", "checks of the proposed structures with the learned potential PET-MAD and D3(BJ) (78 atoms): 33 s on 8 vCPUs (AMD EPYC).", "single points of a molecule or a capped cluster in HSE06-D3(BJ), ωB97M-V, r²SCAN+rVV10, in a triple-zeta basis, in PySCF, 7 runs (2 to 20 atoms): 6 to 235 s each on 8 vCPUs (AMD EPYC, Intel Xeon).", "CCSD(T) of a molecule or a capped cluster in a triple-zeta basis, with MP2 in a quadruple-zeta one, in PySCF, 5 runs (14 to 20 atoms): 272 to 3,305 s each on 16 vCPUs (AMD EPYC, Intel Xeon).", "CCSD(T) of a molecule or a capped cluster in a triple-zeta basis, with MP2 in a quadruple-zeta one, in PySCF, 2 runs (2 to 6 atoms): 8 to 17 s each on 8 vCPUs (AMD EPYC, Intel Xeon)."]}